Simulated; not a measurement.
{"step": "TaBr5* + AlH3* → AlH3Br* + TaBr4*", "face": "Al₃Ta(110)", "about": "Part of a network of reactions for the thermal atomic layer deposition of Al3Ta on itself. The slab was cut from the crystal at rev-vdW-DF2's lattice (a = 3.846, c = 8.550 Å), and is 8.1 Å thick, with its lowest 57% of atoms held and Al outermost. In rev-vdW-DF2 it had the lowest surface energy of 23 endings of 9 low-index faces that aren't polar, each in its smallest cell, at chemical potentials midway between those of the film's equilibria with its two neighbouring solids. In rev-vdW-DF2's tests of this slab with Cl, CO and an adatom, a finer k-mesh than the energies' moved an energy of adsorption by up to 0.01 eV (0.7%), a wider cell (where the site was the same) by 0.01 eV (0.6%), and more held layers by 0.04 eV (2.3%), where the percentages are of those energies' mean size.", "method": "Plane-wave PAW DFT in our DFT code. rev-vdW-DF2 made the structures and vibrations, from starts that learned potentials proposed, and r²SCAN+rVV10, optB88-vdW and RPBE are single points on those structures. optB88-vdW is close kin to rev-vdW-DF2, so their agreement shows little, and RPBE has no dispersion, so it binds large fragments too weakly. A star marks what is adsorbed. Each fragment is alone in its cell on a clean face, where a film that grows is crowded and rough. Energies are electronic, with no zero-point energy unless they say so. The slab is Al66Ta18, with its lowest 48 atoms held, in a cell of 1.40 nm² by 25 Å, with a dipole correction. Its k-mesh is 2×2 shifted for structures and 3×3 for energies, which are extrapolated from a Gaussian smearing of 0.2 eV. Each energy had a search for lower electronic states. rev-vdW-DF2's also tested for a magnet, and the other methods have spin only where it found one. Wavenumbers are with the slab held still, so by the reduced mass the stretch of a bond to one of its atoms is too low, by up to about half where that atom is much the lighter. Reactants and products are each at their lowest found, and apart, from runs that aren't among those timed here. For a metal complex that any cycle doses, a whole silane, H2, O2, O3 and N2O, that is only among the forms in which it lands from the gas. Atoms count as bonded within 1.22 times the sum of their covalent radii plus 0.1 Å, and hollows of different stacking aren't told apart.", "search": "The learned potential PET-MAD began 18 scans and 40 guesses with the bonds half made, and refined the lowest, which it also tried at 24 other places. Another learned potential climbed from 32 copies of the lowest tops. DFT tried 3 of the lowest paths, and a lower one may exist. Moves between sites and conformers are taken to be faster than the step. One calculator jumped between all these structures, which is the likely cause of any warning on its trajectory's energy.", "known_errors": ["Against 15 barriers of small molecules on Ru, Rh, Ir and NiAl, derived from measurements (three are those of functionals that match molecular beams, one of them RPBE), the mean absolute error was 0.41 eV (46% of the mean size) in rev-vdW-DF2, 0.50 (55%) in r²SCAN+rVV10, 0.35 (39%) in optB88-vdW and 0.16 (18%) in RPBE. On average rev-vdW-DF2 put the 7 from the gas 0.56 eV (77%) too low, the 5 splittings on the surface 0.29 eV (31%) too low and the 3 recombinations 0.28 eV (22%) too high. In rev-vdW-DF2, 29 differences between them of over 0.2 eV (0.87 on average) were 58% off, and 86% had the right sign. So rev-vdW-DF2 missed our pass mark (0.2 eV and 25%, with differences under 50% off and 85% right in sign). RPBE met it. Trends between faces are barely tested. No measured case had a halogen, a precursor or a large ligand, or was on Mo or a silicide.", "In all 26 whole reactions that were checked against tabulated enthalpies (of metal halides, carbonyls and RuO₄), all four methods put the way from the gaseous precursor to the film too far uphill, by a mean 1.6 to 1.9 eV a molecule (47% to 57% of the mean size). Their spread doesn't show this error, and how it's shared among the steps is unknown.", "A random 162 steps were searched again on PET-MAD alone, about three times as hard and from another seed. In rev-vdW-DF2 its top was over 0.1 eV lower (about 14% of a typical barrier) in 24, and that much higher in 11. Only 10 of the lower ones were converged saddles that lead to the products, and those were at most 0.5 eV lower.", "As a test of the program alone, VASP made r²SCAN+rVV10 single points on the same structures for 1099 steps of smaller fragments without spin. Its barriers differed from our DFT code's by a mean 0.004 eV (0.6% of their mean size), and by at most 0.03."], "outcome": "The top is a saddle that was converged on DFT's forces, with a negative curvature along its mode. DFT relaxations from its two sides gave the structures before and after it. Those could stop at 0.05 eV/Å, so either may be a shelf and no true minimum.", "top_above_the_reactants_eV": {"rev-vdW-DF2": 0.84, "r²SCAN+rVV10": 1.08, "optB88-vdW": 0.9, "RPBE": 1.11, "range": "0.27 eV, 27% of their mean size (0.24 eV without RPBE)"}, "reaction_energy_eV": {"rev-vdW-DF2": -1.12, "r²SCAN+rVV10": -0.97, "optB88-vdW": -1.06, "RPBE": -1.05, "range": "0.15 eV, 14% of their mean size (0.15 eV without RPBE)", "signs": "agree"}, "rates": {"about": "By transition-state theory, at kT/h over the highest in free energy of the top and the two sides, with no tunnelling, diffusion or count of equivalent paths. Where two fragments meet, a constant is per site, and is to be multiplied by both coverages. The adsorbate's atoms vibrate harmonically on a rigid slab, with imaginary modes and those under 50 cm⁻¹ raised to that, which understates the entropy of what is loosely bound.", "°C": [200, 300, 400], "forward": {"rev-vdW-DF2_zero_point_change_to_the_top_eV": -0.04, "rev-vdW-DF2_prefactor_over_the_top_at_300_°C_per_s": "7.0e+12", "log10_rate_constant_per_s": {"rev-vdW-DF2": [4.3, 5.8, 6.9], "r²SCAN+rVV10": [1.7, 3.7, 5.1], "optB88-vdW": [3.6, 5.2, 6.4], "RPBE": [1.3, 3.4, 4.8], "range": [3.0, 2.4, 2.1], "range_without_RPBE": [2.6, 2.1, 1.8]}}, "backward": {"rev-vdW-DF2_zero_point_change_to_the_top_eV": -0.01, "rev-vdW-DF2_prefactor_over_the_top_at_300_°C_per_s": "1.1e+13", "log10_rate_constant_per_s": {"rev-vdW-DF2": [-7.8, -4.1, -1.5], "r²SCAN+rVV10": [-8.8, -4.9, -2.2], "optB88-vdW": [-7.8, -4.1, -1.5], "RPBE": [-10.0, -5.9, -3.0], "range": [2.2, 1.8, 1.5], "range_without_RPBE": [1.0, 0.8, 0.7]}}}, "in_rev-vdW-DF2": {"apart": {"TaBr5*": "Ta to 4 Al and 1 Ta; Br to 1 Al (×4)", "AlH3*": "Al to 2 Al and 1 Ta; H to 1 Al (×2)", "AlH3Br*": "Al to 4 Al and 1 Ta; Br to 1 Al; H to 1 Al (×3)", "TaBr4*": "Ta to 4 Al and 1 Ta; Br to 1 Al (×4)"}, "along_the_path": {"before": {"eV_against_the_top_on_the_structures_mesh": -0.03, "parting_Ta1–Br5_Å": 2.76, "forming_Br5–Al7_Å": 3.65, "bonded": "Ta to 3 Al and 1 Ta; Br to 1 Al (×3); Br to 2 Al; Al to 3 Al and 1 Ta; H to 1 Ta; H to 1 Al"}, "top": {"eV_against_the_top_on_the_structures_mesh": 0.0, "parting_Ta1–Br5_Å": 2.87, "forming_Br5–Al7_Å": 3.05, "bonded": "Ta to 3 Al and 1 Ta; Br to 1 Al (×3); Br to 2 Al; Al to 3 Al and 1 Ta; H to 1 Ta; H to 1 Al"}, "after": {"eV_against_the_top_on_the_structures_mesh": -1.53, "parting_Ta1–Br5_Å": 6.19, "forming_Br5–Al7_Å": 2.47, "bonded": "Ta to 4 Al and 1 Ta; Br to 1 Al (×5); Al to 2 Al and 1 Ta; H to 1 Ta; H to 1 Al"}}, "at_the_top": {"bonds_to_the_slab_Å": {"Ta1–Al(s)": [2.71, 3.08, 3.15], "Ta1–Ta(s)": [3.02], "Br2–Al(s)": [2.45], "Br3–Al(s)": [2.52, 3.0], "Br4–Al(s)": [2.47], "Br5–Al(s)": [2.46], "Al7–Al(s)": [2.59, 2.94, 3.15], "Al7–Ta(s)": [2.71], "H8–Ta(s)": [1.85], "H10–Al(s)": [1.76]}, "own_bonds_Å": {"Ta1–Br2": 2.77, "Ta1–Br3": 2.82, "Ta1–Br4": 2.71, "Ta1–Br5": 2.87, "Ta1–Br6": 2.59, "Al7–H8": 1.84, "Al7–H9": 1.59, "Al7–H10": 1.75}, "bader_charge_e": -2.79, "bader_charges_e": {"Ta1": 0.99, "Br2": -0.69, "Br3": -0.67, "Br4": -0.68, "Br5": -0.7, "Br6": -0.51, "Al7": 1.75}, "work_function_eV": {"clean": 4.01, "with_it": 4.99}, "d_band_centre_of_the_bonded_atoms_when_clean_eV": 0.47, "largest_move_of_a_slab_atom_Å": 0.21, "wavenumbers_cm-1": "59i 24 37 42 50 66 73 75 91 101 104 110 129 140 149 159 164 167 187 191 239 368 382 460 550 815 1259 1283 1543 1871", "structure_Å": "Ta1 0.00 0.00 1.75; Br2 -2.17 -1.58 2.44; Br3 2.51 1.13 2.32; Br4 1.47 -2.20 2.37; Br5 -1.84 2.07 2.49; Br6 0.04 0.13 4.34; Al7 -4.14 3.76 1.43; H8 -2.58 4.10 0.52; H9 -4.25 4.57 2.79; H10 -4.85 2.20 1.73; Ta(s) -0.64 -0.29 -1.19; Al(s) -2.02 1.73 0.06; Al(s) 0.70 -2.45 0.04; Al(s) 0.71 2.01 0.09; Al(s) -2.06 -2.40 0.13; Al(s) 3.41 1.81 0.06; Ta(s) -3.37 3.98 -1.16; Al(s) -6.11 3.96 -1.02; Al(s) -4.76 6.26 0.02; Al(s) -4.80 1.66 0.06"}}, "run_times": ["a search for a fragment's poses with the learned potential PET-MAD (90 atoms): 463 s on 16 vCPUs (AMD EPYC).", "a search for a step's saddles with the learned potential PET-MAD (94 atoms): 782 s on 16 vCPUs (AMD EPYC).", "rev-vdW-DF2 search for a saddle and its ends in our DFT code, with the learned potential PET-MAD choosing the steps, 2 runs (94 atoms): 636 to 1,334 s each on 16 vCPUs (AMD EPYC).", "rev-vdW-DF2 relaxation of a slab in our DFT code (84 atoms): 35 s on 16 vCPUs (AMD EPYC).", "rev-vdW-DF2 single point on a slab in our DFT code, with a search for lower electronic states, 3 runs (84 to 94 atoms): 18 to 260 s each on 16 vCPUs (AMD EPYC).", "r²SCAN+rVV10 single point on a slab in our DFT code, with a search for lower electronic states, 2 runs (84 to 94 atoms): 126 to 205 s each on 16 vCPUs (AMD EPYC, Intel Xeon).", "optB88-vdW single point on a slab in our DFT code, with a search for lower electronic states, 2 runs (84 to 94 atoms): 29 to 312 s each on 16 vCPUs (AMD EPYC, Intel Xeon).", "RPBE single point on a slab in our DFT code, with a search for lower electronic states, 2 runs (84 to 94 atoms): 28 to 40 s each on 16 vCPUs (AMD EPYC).", "searches for saddles and their ends with a learned potential, and not DFT (94 atoms): 19 s on one shared H100.", "rev-vdW-DF2 force constants of an adsorbate by finite differences in our DFT code, 2 runs (94 atoms): 388 to 883 s each on 16 vCPUs (AMD EPYC, Intel Xeon)."]}